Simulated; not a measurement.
{"formula": "Ti5Ta2Nb2", "space_group": "P-1", "property": "altermagnetism and spin splitting", "method": {"name": "r²SCAN", "program": "dft", "known_error": "Its classing of a given order agreed with a second analysis for all 137 antiferromagnets in our tests, so it is as sure as the calculated order and structure."}, "notes": ["In the calculated order, spins are parallel out to 2.83 Å, and opposed in all of the Ti1–Ti3 pairs at 2.92 Å and in all of the Ti2–Ti3 pairs at 2.94 Å. An element's sites are numbered as they come in the structure. The real crystal's pattern can be another.", "The values leave out spin–orbit coupling."], "caution": "The crystal's structure or ground state is in some doubt; see the notes after the results.", "structure": {"cell": {"a": 2.827, "b": 7.18, "c": 8.069, "alpha": 100.52, "beta": 90.62, "gamma": 100.13}, "sites": [["Ti", "1a", 0, 0, 0], ["Ti", "2i", 0.1538, 0.3276, 0.5494], ["Ti", "2i", 0.5723, 0.3344, 0.2183], ["Ta", "2i", 0.2474, 0.6659, 0.1194], ["Nb", "2i", 0.3461, -0.0012, 0.6658]], "relaxed_in": "r²SCAN", "starting_structure": "a calculated one from the Alexandria database"}, "values": {"is_altermagnet": false, "largest_spin_moment_within_a_sphere_μB": 0.39}, "ground_state": {"method": "r²SCAN", "program": "dft", "energy_above_hull_meV_per_atom": 61, "magnetic_order": "antiferromagnetic"}, "notes_on_the_results": {"notes": ["It isn't an altermagnet, since a translation takes one spin's atoms to the other's, which makes the two spins' bands the same at every k-point. None of the orders that were searched is one.", "The remaining notes are on the crystal's structure and ground state.", "DFT often gives a metal weak moments that the real one lacks, so this one's may not be real."]}}